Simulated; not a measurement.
{"step": "CH2C(C)CH* + O* → CHC(C)CH* + OH*", "face": "Mo(111)", "about": "Part of a network of reactions for the thermal atomic layer deposition of Mo on itself. The slab was cut from the crystal at rev-vdW-DF2's lattice (a = 3.149 Å), and is 9.7 Å thick, with its lowest 50% of atoms held. In rev-vdW-DF2 its surface energy is 8% above that of the lowest face that was tried, (110). In rev-vdW-DF2's tests of this slab with Cl, CO and an adatom, a finer k-mesh than the energies' moved an energy of adsorption by up to 0.03 eV (1.5%), a wider cell (where the site was the same) by 0.010 eV (0.6%), and more held layers by 0.06 eV (3.7%), where the percentages are of those energies' mean size.", "method": "Plane-wave PAW DFT in our DFT code. rev-vdW-DF2 made the structures and vibrations, from starts that learned potentials proposed, and r²SCAN+rVV10, optB88-vdW and RPBE are single points on those structures. optB88-vdW is close kin to rev-vdW-DF2, so their agreement shows little, and RPBE has no dispersion, so it binds large fragments too weakly. A star marks what is adsorbed. Each fragment is alone in its cell on a clean face, where a film that grows is crowded and rough. Energies are electronic, with no zero-point energy unless they say so. The slab is Mo84, with its lowest 42 atoms held, in a cell of 1.20 nm² by 25 Å, with a dipole correction. Its k-mesh is 2×2 shifted for structures and 3×3 shifted for energies, which are extrapolated from a Gaussian smearing of 0.2 eV. Each energy had a search for lower electronic states. rev-vdW-DF2's also tested for a magnet, and the other methods have spin only where it found one. Wavenumbers are with the slab held still, so by the reduced mass the stretch of a bond to one of its atoms is too low, by up to about half where that atom is much the lighter. Reactants and products are each at their lowest found, and apart, from runs that aren't among those timed here. Atoms count as bonded within 1.22 times the sum of their covalent radii plus 0.1 Å, and hollows of different stacking aren't told apart.", "search": "The learned potential PET-MAD began 18 scans and 40 guesses with the bonds half made, and refined the lowest, which it also tried at 24 other places. Another learned potential climbed from 32 copies of the lowest tops. DFT tried 4 of the lowest paths, and a lower one may exist. Moves between sites and conformers are taken to be faster than the step. One calculator jumped between all these structures, which is the likely cause of any warning on its trajectory's energy.", "known_errors": ["Against 15 barriers of small molecules on Ru, Rh, Ir and NiAl, derived from measurements (three are those of functionals that match molecular beams, one of them RPBE), the mean absolute error was 0.41 eV (46% of the mean size) in rev-vdW-DF2, 0.50 (55%) in r²SCAN+rVV10, 0.35 (39%) in optB88-vdW and 0.16 (18%) in RPBE. On average rev-vdW-DF2 put the 7 from the gas 0.56 eV (77%) too low, the 5 splittings on the surface 0.29 eV (31%) too low and the 3 recombinations 0.28 eV (22%) too high. In rev-vdW-DF2, 29 differences between them of over 0.2 eV (0.87 on average) were 58% off, and 86% had the right sign. So rev-vdW-DF2 missed our pass mark (0.2 eV and 25%, with differences under 50% off and 85% right in sign). RPBE met it. Trends between faces are barely tested. No measured case had a halogen, a precursor or a large ligand, or was on Mo or a silicide.", "A random 162 steps were searched again on PET-MAD alone, about three times as hard and from another seed. In rev-vdW-DF2 its top was over 0.1 eV lower (about 14% of a typical barrier) in 24, and that much higher in 11. Only 10 of the lower ones were converged saddles that lead to the products, and those were at most 0.5 eV lower.", "As a test of the program alone, VASP made r²SCAN+rVV10 single points on the same structures for 1099 steps of smaller fragments without spin. Its barriers differed from our DFT code's by a mean 0.004 eV (0.6% of their mean size), and by at most 0.03."], "outcome": "The top is a saddle that was converged on DFT's forces, with a negative curvature along its mode. DFT relaxations from its two sides gave the structures before and after it. Those could stop at 0.05 eV/Å, so either may be a shelf and no true minimum.", "top_above_the_reactants_eV": {"rev-vdW-DF2": 1.57, "r²SCAN+rVV10": 1.72, "optB88-vdW": 1.61, "RPBE": 1.33, "range": "0.39 eV, 25% of their mean size (0.15 eV without RPBE)"}, "reaction_energy_eV": {"rev-vdW-DF2": 0.44, "r²SCAN+rVV10": 0.44, "optB88-vdW": 0.48, "RPBE": 0.25, "range": "0.23 eV, 57% of their mean size (0.04 eV without RPBE)", "signs": "agree"}, "rates": {"about": "By transition-state theory, at kT/h over the highest in free energy of the top and the two sides, with no tunnelling, diffusion or count of equivalent paths. Where two fragments meet, a constant is per site, and is to be multiplied by both coverages. The adsorbate's atoms vibrate harmonically on a rigid slab, with imaginary modes and those under 50 cm⁻¹ raised to that, which understates the entropy of what is loosely bound.", "°C": [200, 300, 400], "forward": {"rev-vdW-DF2_zero_point_change_to_the_top_eV": -0.15, "rev-vdW-DF2_prefactor_over_the_top_at_300_°C_per_s": "7.8e+12", "log10_rate_constant_per_s": {"rev-vdW-DF2": [-2.3, 0.4, 2.3], "r²SCAN+rVV10": [-3.9, -1.0, 1.1], "optB88-vdW": [-2.7, 0.0, 2.0], "RPBE": [0.2, 2.5, 4.1], "range": [4.1, 3.5, 3.0], "range_without_RPBE": [1.6, 1.4, 1.2]}}, "backward": {"rev-vdW-DF2_zero_point_change_to_the_top_eV": -0.14, "rev-vdW-DF2_prefactor_over_the_top_at_300_°C_per_s": "4.6e+12", "log10_rate_constant_per_s": {"rev-vdW-DF2": [2.1, 3.9, 5.2], "r²SCAN+rVV10": [0.4, 2.6, 4.1], "optB88-vdW": [2.0, 3.9, 5.2], "RPBE": [2.6, 4.4, 5.6], "range": [2.2, 1.8, 1.5], "range_without_RPBE": [1.7, 1.3, 1.1]}}}, "in_rev-vdW-DF2": {"apart": {"CH2C(C)CH*": "C to 4 Mo; C to 1 Mo; C to 3 Mo; C to 2 Mo", "O*": "O to 4 Mo", "CHC(C)CH*": "C to 4 Mo; C to 2 Mo; C to 3 Mo (×2)", "OH*": "O to 2 Mo"}, "along_the_path": {"before": {"eV_against_the_top_on_the_structures_mesh": -1.15, "parting_C5–H7_Å": 1.11, "forming_H7–O8_Å": 3.05, "bonded": "C to 4 Mo; C to 1 Mo; C to 3 Mo; C to 2 Mo; O to 1 Mo"}, "top": {"eV_against_the_top_on_the_structures_mesh": 0.0, "parting_C5–H7_Å": 1.41, "forming_H7–O8_Å": 1.29, "bonded": "C to 4 Mo; C to 1 Mo; C to 3 Mo; C to 2 Mo; O to 1 Mo"}, "after": {"eV_against_the_top_on_the_structures_mesh": -1.06, "parting_C5–H7_Å": 3.42, "forming_H7–O8_Å": 0.97, "bonded": "C to 4 Mo; C to 2 Mo; C to 3 Mo (×2); O to 1 Mo"}}, "at_the_top": {"bonds_to_the_slab_Å": {"C1–Mo(s)": [2.1, 2.18, 2.18, 2.27], "C2–Mo(s)": [2.34], "C3–Mo(s)": [2.22, 2.32, 2.43], "C5–Mo(s)": [2.28, 2.36], "O8–Mo(s)": [1.81]}, "own_bonds_Å": {"C1–C2": 1.46, "C2–C3": 1.48, "C3–H4": 1.1, "C2–C5": 1.47, "C5–H6": 1.11}, "bader_charge_e": -2.77, "bader_charges_e": {"C1": -0.95, "C2": -0.07, "C3": -0.63, "H4": 0.03, "C5": -0.62, "H6": 0.04, "H7": 0.42, "O8": -0.99}, "work_function_eV": {"clean": 4.27, "with_it": 4.52}, "d_band_centre_of_the_bonded_atoms_when_clean_eV": -0.16, "largest_move_of_a_slab_atom_Å": 0.27, "wavenumbers_cm-1": "1583i 154 212 274 306 349 374 406 418 516 533 558 595 673 724 891 963 1001 1053 1166 1211 1300 2865 2963", "structure_Å": "C1 0.00 0.00 0.41; C2 1.22 -0.28 1.14; C3 1.46 -1.74 1.25; H4 1.79 -2.14 2.22; C5 2.25 0.73 1.43; H6 2.98 0.41 2.20; H7 2.61 2.07 1.69; O8 3.44 3.05 1.86; Mo(s) 0.87 -0.29 -1.57; Mo(s) -1.79 0.21 -0.67; Mo(s) -0.65 -2.16 0.12; Mo(s) 0.02 2.14 0.04; Mo(s) 3.22 -0.80 0.06; Mo(s) 1.72 -2.82 -0.67; Mo(s) 2.59 1.66 -0.71; Mo(s) 4.10 3.55 0.24"}}, "run_times": ["a search for a fragment's poses with the learned potential PET-MAD (91 atoms): 612 s on 16 vCPUs (Intel Xeon).", "a search for a step's saddles with the learned potential PET-MAD (92 atoms): 1,052 s on 16 vCPUs (AMD EPYC).", "rev-vdW-DF2 search for a saddle and its ends in our DFT code, with the learned potential PET-MAD choosing the steps, 2 runs (92 atoms): 1,022 to 2,360 s each on 16 vCPUs (AMD EPYC, Intel Xeon).", "rev-vdW-DF2 relaxation of a slab in our DFT code (84 atoms): 71 s on 16 vCPUs (Intel Xeon).", "rev-vdW-DF2 single point on a slab in our DFT code, with a search for lower electronic states, 3 runs (84 to 92 atoms): 55 to 929 s each on 16 vCPUs (AMD EPYC, Intel Xeon).", "r²SCAN+rVV10 single point on a slab in our DFT code, with a search for lower electronic states, 2 runs (84 to 92 atoms): 183 to 818 s each on 16 vCPUs (AMD EPYC, Intel Xeon).", "optB88-vdW single point on a slab in our DFT code, with a search for lower electronic states, 2 runs (84 to 92 atoms): 81 to 88 s each on 16 vCPUs (AMD EPYC, Intel Xeon).", "RPBE single point on a slab in our DFT code, with a search for lower electronic states, 2 runs (84 to 92 atoms): 129 to 168 s each on 16 vCPUs (Intel Xeon).", "searches for saddles and their ends with a learned potential, and not DFT (92 atoms): 26 s on one shared H100.", "rev-vdW-DF2 force constants of an adsorbate by finite differences in our DFT code, 2 runs (92 atoms): 1,446 to 1,580 s each on 16 vCPUs (Intel Xeon)."]}